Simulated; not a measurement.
{"formula": "SrBi2O6", "space_group": "P-31m", "property": "the gap and the moments in a hybrid functional", "method": {"name": "a hybrid functional, starting from the crystal as relaxed in r²SCAN", "program": "dft", "settings": {"hybrid": "B3LYP"}, "run_in": "B3LYP", "as_run": ["The DFT code calculated the crystal as relaxed in r²SCAN, with no atom moved, in B3LYP, which has 20% exact exchange at every range, with parameters fitted to molecules."], "in_general": "Bands and any moments are made self-consistent in the hybrid from the ground state's magnetic order, with atoms held and without spin–orbit coupling. The less a crystal screens, the more exact exchange it needs. In our tests against 125 nonmagnetic solids' measured gaps, HSE06 was mostly nearer where PBE0 gave under 5 eV, which averaged 0.5 too wide. PBE0 was nearer above. Beyond 6.5 eV both fell short. The DFT code gives the levels and the moments, and our own scripts find the band edges among them."}, "notes": ["The DFT code calculated the crystal as relaxed in r²SCAN, with no atom moved, in B3LYP, which has 20% exact exchange at every range, with parameters fitted to molecules."], "structure": {"cell": {"a": 5.571, "c": 5.369}, "sites": [["Sr", "1a", 0, 0, 0], ["Bi", "2d", "1/3", "2/3", 0.5], ["O", "6k", 0.3706, 0, 0.2831]], "relaxed_in": "r²SCAN", "starting_structure": "a measured one from the Crystallography Open Database"}, "values": {"band_gap_by_B3LYP_in_eV": 3.02}, "notes_on_the_results": {"notes": ["Band gap (B3LYP): 3.02 eV, indirect, from a point near k = (0.33, 0.33, 0.24) to Γ. The least direct gap is 3.17 eV, at Γ. r²SCAN's own gap is 1.77 eV, and its least direct gap is 2.02 eV. Here k is in the reciprocal axes of the conventional cell."]}, "run_times": {"this_calculation": ["B3LYP single point with band energies (9 atoms, 80 k-points, bands at 3 k-points): 16 s on 16 vCPUs (AMD EPYC)."]}}